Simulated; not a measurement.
{"property": "binding energies and charge levels of a defect pair", "host": "wurtzite ZnO", "formula": "ZnO", "space_group": "P6_3mc", "defect": "F on a site of O next to Sn on a site of Zn", "symbol": "F_O–Sn_Zn", "method": "The defects' values and the gaps are calculated by DFT, and not measured. The main ones are the hybrid HSE06's, with PBE0's and r²SCAN's beside them where those were obtained. The program is the DFT code, a plane-wave PAW code, at 420 eV, with one mean-value k-point in each supercell. In every functional the cell is held at r²SCAN's lattice, and the host's sites and the distances between them are r²SCAN's. At each charge r²SCAN relaxed many starts in the small cell (sites, bonds made or broken, spins and random moves), and the best of those in the main cell. HSE06 then relaxed the best few at the charges that might be stable, with further starts where a carrier might settle on one atom. PBE0, whose gap is wider, relaxed HSE06's lowest states again. Charged cells have Kumagai and Oba's correction (Phys. Rev. B 89, 195205), by our own code, with the static permittivity. Band edges are the perfect crystal's in the same functional, a hybrid's from a coarse mesh plus r²SCAN's change to a fine one, and they aren't shifted to the measured gap. As a check of the size, r²SCAN's lowest structures were relaxed again in the large cell. There is no spin–orbit coupling, dispersion term or vibrational energy. Each run's spin is collinear and fixed. Open shells with no net spin were tried only on dangling bonds in a covalent crystal, or where some moments had turned over by themselves. Holes on separate anions were mostly tried only with parallel spins, so their net spin is undecided.", "known_error": "Against 60 measured levels of pairs, most of them in Si and none a deep one in an oxide, this method's HSE06 missed by 0.09 eV on average and by at most 0.42, so close levels or spins may be in the wrong order, and 14 of the 60 came out metastable or at or beyond a band's edge. Against 18 measured binding energies HSE06 missed by 0.21 eV on average and by at most 0.74, nearly always binding too strongly. Other functionals' values weren't checked against measurements. Levels in wide-gap oxides and nitrides are probably less sure, since they move with the share of exact exchange. The large cell moved about 95% of r²SCAN's levels and bindings by 0.09 eV or less, though it tends to move a layered host's further. Searching 61 defects again, with three times the random moves, found a lower state in HSE06 for 5 of them, by 0.2 to 0.5 eV, and at 7 of 183 stable charges.", "definitions": "The two parts are nearest neighbours of their kinds of site, and an interstitial lies beside its partner or on an atom beside it. A binding energy is the separate parts' energy less the pair's, so it's positive where they attract. At a fixed charge the parts share it in the cheapest way that their counted states allow, which may leave a hole (h⁺) or an electron (e⁻) to the crystal. At a given Fermi level each has its own stable charge, and electrons come and go at that level. A neutral defect is the lowest of its neutral state and its charged ones with their carriers given to the crystal, at the band's edge or self-trapped. Each charge has the lowest sites, shape and spin that were found for it, so a level may join states on unlike sites. Levels are thermodynamic. Stable charges, structures and unlabelled values are HSE06's. A level at or just beyond an edge is of a localised state, and may lie inside the real gap, above all where HSE06's is too narrow. Another functional's values are for the same charges, from its own valence band, and may lie outside its own gap. They're left out where no such state was obtained in it, or its lowest isn't counted. A state isn't counted if a carrier has over 30% of its weight spread on the far half of the atoms, so shallow, hydrogen-like levels are missing, and such a donor or acceptor shows as charged across the gap. Nor is one in which the host breaks down at an extreme charge, by joining its anions with more holes than the parts bring or by further atoms leaving their sites, though most that have a milder charge's shape do count, as do most pairs with v_O at +2. Such states weren't searched in full. A state's energy is its cell's less the perfect cell's, with its electrons exchanged at the valence band's top and no reservoir for its atoms. Its nearest atoms are in Å from its middle. An atom's moment is the spin in its share of the cell, which can be a neighbour's dangling bond's. A small v is a vacancy.", "notes_with_values_in_HSE06_unless_they_name_another_method": [], "band_gap_eV": {"HSE06": 2.53, "PBE0": 3.21, "r2SCAN": 1.24}, "binding_energies": {"at_fixed_charge": [{"reaction": "F_O(+1) + Sn_Zn(+2) → F_O–Sn_Zn(+3)", "binding_eV": {"HSE06": -1.19, "PBE0": -1.19, "r2SCAN": -1.17, "r2SCAN_in_the_large_cell": -1.21}}, {"reaction": "F_O(+1) + Sn_Zn(+1) + e⁻ → F_O–Sn_Zn(+1)", "binding_eV": {"HSE06": 0.8}}], "by_fermi_level_in_HSE06": [{"fermi_level": "the valence band's top", "reaction": "F_O(+1) + Sn_Zn(+2) → F_O–Sn_Zn(+3)", "binding_eV": {"HSE06": -1.19}}, {"fermi_level": "mid-gap", "reaction": "F_O(+1) + Sn_Zn(+2) → F_O–Sn_Zn(+3)", "binding_eV": {"HSE06": -1.19}}, {"fermi_level": "the conduction band's bottom", "reaction": "F_O(+1) + Sn_Zn(+1) + e⁻ → F_O–Sn_Zn(+1)", "binding_eV": {"HSE06": 0.8}}], "between_neutral_defects_in_HSE06": {"binding_eV": {"HSE06": 0.8}, "with_their_carriers_in_the_crystal": ["F_O–Sn_Zn(+1)", "F_O(+1)", "Sn_Zn(+1)"]}, "further_apart_in_r2SCAN": {"charge": 3, "about": "Some pairings beyond nearest neighbours, on the nearest pair's kinds of site, each relaxed once at its spin, with no search. A negative energy means that it's bound more strongly.", "pairings": [{"sites_apart_Å": 3.23, "energy_above_the_nearest_pair_eV": {"r2SCAN": -0.32}}, {"sites_apart_Å": 3.79, "energy_above_the_nearest_pair_eV": {"r2SCAN": -0.46}}, {"sites_apart_Å": 3.79, "energy_above_the_nearest_pair_eV": {"r2SCAN": -0.45}}, {"sites_apart_Å": 4.57, "energy_above_the_nearest_pair_eV": {"r2SCAN": -0.53}}, {"sites_apart_Å": 4.57, "energy_above_the_nearest_pair_eV": {"r2SCAN": -0.51}}, {"sites_apart_Å": 4.57, "energy_above_the_nearest_pair_eV": {"r2SCAN": -0.49}}]}}, "stable_charges_in_HSE06": [3, 1], "charge_transition_levels": [{"transition": "(+3/+1)", "above_valence_band_eV": {"HSE06": 1.43, "PBE0": 1.79, "r2SCAN": 0.47, "r2SCAN_in_the_large_cell": 0.45}, "below_conduction_band_in_HSE06_eV": 1.11}], "levels_of_metastable_charges_between": [{"transition": "(+3/+2)", "above_valence_band_eV": {"HSE06": 1.87, "r2SCAN": 0.83}, "below_conduction_band_in_HSE06_eV": 0.66}, {"transition": "(+2/+1)", "above_valence_band_eV": {"HSE06": 0.98, "r2SCAN": 0.11}, "below_conduction_band_in_HSE06_eV": 1.55}], "parts_alone": {"F_O": {"stable_charges_in_HSE06": [1], "charge_transition_levels": []}, "Sn_Zn": {"stable_charges_in_HSE06": [2, 1], "charge_transition_levels": [{"transition": "(+2/+1)", "above_valence_band_eV": {"HSE06": 2.31, "PBE0": 2.7, "r2SCAN": 1.24, "r2SCAN_in_the_large_cell": 1.18}, "below_conduction_band_in_HSE06_eV": 0.22}], "levels_at_or_just_beyond_an_edge_in_HSE06": [{"transition": "(+1/0)", "above_valence_band_eV": {"HSE06": 2.59, "PBE0": 2.96, "r2SCAN": 1.53, "r2SCAN_in_the_large_cell": 1.42}, "below_conduction_band_in_HSE06_eV": -0.06, "below_conduction_band_in_PBE0_eV": 0.25}]}}, "states": [{"method": "HSE06", "charge": 3, "stable_for_fermi_levels_eV": [0.0, 1.43], "net_spin_μB": 0, "structure": "One F lies 0.31 Å from a 4-fold site of O, with 1 Sn at 2.14 Å, 3 Zn at 2.34 Å and 3 O at 2.97 Å. One Sn lies 0.48 Å from a 4-fold site of Zn, with 4 O at 1.95 to 2.11 Å and 1 F at 2.14 Å. Those two atoms are 2.14 Å apart. Of the host's other atoms, these have drawn apart: O–Zn from 1.98 to 2.99 Å.", "energy_eV": {"HSE06": -2954.199}, "of_which_Kumagai_Oba_correction_eV": 1.821, "nearest_atoms": ["F 0.00 0.00 1.07", "Sn 0.00 0.00 -1.07", "O 0.00 -1.95 -1.17", "O 1.69 0.98 -1.16", "O -1.69 0.98 -1.16", "O 0.00 0.00 -3.18", "Zn 0.00 -2.11 2.07", "Zn 1.82 1.06 2.08", "Zn -1.83 1.06 2.08"], "next_state_found": {"method": "HSE06", "higher_by_eV": {"HSE06": 0.17}, "net_spin_μB": 0, "structure": "One F lies on a 4-fold site of O, with 1 Sn at 2.05 Å, 3 Zn at 2.23 to 2.49 Å and 1 O at 2.70 Å. One Sn lies on a 4-fold site of Zn, with 4 O at 1.96 to 2.11 Å and 1 F at 2.05 Å. Those two atoms are 2.05 Å apart. Of the host's other atoms, these have drawn apart: O–Zn from 1.98 to 3.34 Å."}}, {"method": "HSE06", "charge": 2, "stable_for_fermi_levels_eV": null, "net_spin_μB": 1, "structure": "One F lies 0.44 Å from a 4-fold site of O, with 3 Zn at 2.14 to 2.18 Å and 1 Sn at 2.36 Å. One Sn lies on a 4-fold site of Zn, with 3 O at 2.01 to 2.02 Å and 1 F at 2.36 Å. Those two atoms are 2.36 Å apart. Its largest moments, in μB, are 0.35 on Sn, 0.13 on F, 0.12 on O, 0.11 on O and 0.11 on O.", "energy_eV": {"HSE06": -2952.329}, "of_which_Kumagai_Oba_correction_eV": 0.942}, {"method": "HSE06", "charge": 1, "stable_for_fermi_levels_eV": [1.43, 2.53], "net_spin_μB": 0, "structure": "One F lies between the sites, with 3 Zn at 2.06 Å and 2 O at 2.65 Å. One Sn lies on a 4-fold site of Zn, with 3 O at 2.08 to 2.09 Å. A 4-fold site of O is empty, 1.00 Å from the F and 1.76 Å from the Sn. Those two atoms are 2.76 Å apart.", "energy_eV": {"HSE06": -2951.349}, "of_which_Kumagai_Oba_correction_eV": 0.291, "nearest_atoms": ["F 0.00 1.17 -0.45", "Sn 0.00 -1.41 0.52", "Zn -1.76 1.35 0.59", "Zn 1.76 1.35 0.59", "Zn 0.00 0.31 -2.33", "O -1.60 -2.61 -0.04", "O 1.60 -2.62 -0.04", "O 0.00 -1.70 2.58", "O -1.68 3.17 -0.06", "O 1.68 3.17 -0.06"], "next_state_found": {"method": "HSE06", "higher_by_eV": {"HSE06": 0.13}, "net_spin_μB": 0, "structure": "One Sn lies on a 4-fold site of Zn, with 3 O at 2.08 Å and 1 F at 2.69 Å. One F lies 0.88 Å from a 4-fold site of O, with 4 Zn at 2.07 to 2.36 Å, 3 O at 2.67 to 2.68 Å and 1 Sn at 2.69 Å. Those two atoms are 2.69 Å apart."}}], "search": {"charges_tried": [-1, 0, 1, 2, 3], "r2SCAN_relaxations_in_the_small_cell": 298, "r2SCAN_relaxations_in_the_main_cell": 23, "HSE06_relaxations": 7}, "host_crystal": {"lattice": "relaxed in r²SCAN", "primitive_cell_Å": ["3.2351 0.0000 0.0000", "-1.6176 2.8017 0.0000", "0.0000 0.0000 5.2112"], "atoms_Å": ["Zn 0.0000 1.8678 5.2096", "Zn 1.6176 0.9339 2.6040", "O 0.0000 1.8678 1.9767", "O 1.6176 0.9339 4.5823"], "static_permittivity_in_r2SCAN_xx_yy_zz": [8.8, 8.8, 9.7], "supercells": {"small": {"atoms": 72, "nearest_image_Å": 10}, "main": {"atoms": 140, "nearest_image_Å": 12.4, "matrix": [[2, 4, -1], [1, -3, -1], [-4, -3, -1]], "k_point": [0.23, -0.23, 0.25]}, "large": {"atoms": 280, "nearest_image_Å": 16}}}, "run_times": ["search of many r²SCAN relaxations, four at a time, in the small cell, 9 runs (72 atoms): 336 to 1,543 s each on 16 vCPUs (AMD EPYC).", "r²SCAN relaxation, in the main cell, 31 runs: 40 to 233 s each on 8 vCPUs (AMD EPYC, Intel Xeon).", "HSE06 band edges, in the primitive cell (4 atoms): 8 s on 32 vCPUs (AMD EPYC).", "r²SCAN band edges, in the primitive cell, 2 runs (4 atoms): 5 to 10 s each on 32 vCPUs (AMD EPYC).", "HSE06 relaxation, in the main cell, 8 runs: 5 to 12 s each on one H100.", "r²SCAN relaxation, in the large cell: 57 s on 32 vCPUs (AMD EPYC).", "r²SCAN relaxation, in the large cell, 2 runs: 5 to 6 s each on one H100.", "PBE0 relaxation, in the main cell, 3 runs: 5 to 6 s each on one H100.", "PBE0 band edges, in the primitive cell (4 atoms): 7 s on 32 vCPUs (AMD EPYC)."]}